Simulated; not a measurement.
{"formula": "YMgZr2", "space_group": "P4mm", "property": "magnetic ground state among collinear orders", "method": {"name": "r²SCAN", "program": "dft", "known_error": "On metals with no moment on V to Ni or in an f shell in our tests, it told rightly whether a magnet has a net moment or is an antiferromagnet in 4 of 7, gave moments to 7 of 18 that have no magnetic order, and made weak magnets' moments several times too large. Its competing phases and elements may have used any of our builds. Put on one zero, their energies agreed within 0.13 meV per atom in nine of ten, but about one magnetic run in fifty ended in another state."}, "notes": ["The moments are spins alone, and a site's is that within a sphere whose radius is about 0.4 of its atom's shortest bond.", "A label such as Zr2 counts that element's sites, in the structure's order."], "caution": "Some of these results are doubtful; see the notes after them.", "values": {"magnetic_order": "ferromagnetic", "kind_of_order_is_decided_in_this_method": false, "net_moment_μB_per_formula_unit": 0.42, "magnetisation_T": 0.048, "site_moments_μB": {"Y": 0.1, "Zr2": 0.13}, "spin_polarisation_at_fermi_level_percent": -7, "list_of_orders": [{"order": "parallel spins", "energy_meV_per_magnetic_atom": 0}, {"order": "no moments", "energy_meV_per_magnetic_atom": 3.7}]}, "structure": {"cell": {"a": 3.258, "c": 9.525}, "sites": [["Y", "1a", 0, 0, 0], ["Mg", "1b", 0.5, 0.5, 0.2657], ["Zr", "1a", 0, 0, 0.5075], ["Zr", "1b", 0.5, 0.5, 0.7336]], "relaxed_in": "r²SCAN", "starting_structure": "a calculated one from the Alexandria database"}, "ground_state": {"method": "r²SCAN", "program": "dft", "energy_above_hull_meV_per_atom": 103}, "notes_on_the_results": {"notes": ["By their coarse meshes of k-points, the list's energies can be several meV off.", "The polarisation is averaged over about 0.1 eV, and is negative since it favours the minority spin.", "The magnetic order is undecided, since the lowest states are too close to rank with confidence. One of them has no moments, and the values are for another. DFT often gives a metal weak moments that the real one lacks, so this one's may not be real.", "No state is clearly lower than this one, of those found from seven collinear starts. The list's distances and energies, per magnetic atom, are from rougher runs with fewer k-points, on the structure relaxed from parallel spins. With the two compared states relaxed and with the full k-points, the best other state lies 0.8 meV per magnetic atom higher. One rougher run, whose opposed spins are slight within the atomic spheres, ended 0.5 meV per magnetic atom below parallel spins, and isn't counted among the other states. The atoms that count as magnetic here are all of the Y and half of the Zr."]}}